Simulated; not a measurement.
{"formula": "Rb4BaMn3F12", "space_group": "Im-3m", "property": "relaxed structure and formation energy", "method": {"name": "r²SCAN+U (U = 1.7 eV on Mn)", "program": "dft", "known_error": "On oxides and halides with a U in our tests, it missed measured formation enthalpies by 0.03 eV per atom and volumes by 1% on average. Its competing phases and elements may have used any of our builds. Put on one zero, their energies agreed within 0.13 meV per atom in nine of ten, but about one magnetic run in fifty ended in another state."}, "notes": ["The hull is built from a list of measured and predicted phases of these elements, in the same method. Most of those were relaxed by a learned potential and then loosely by DFT, which in a few left the potential's cell as it was.", "The energies of the metals with a U, and of O₂, F₂ and Cl₂, each have a shift that is fitted to measured formation enthalpies.", "In our tests on fluorides of Cr and Co, the method favoured the metal's higher valence by about 0.2 eV per metal atom, which bears on the energy above the hull.", "A label such as F1 counts that element's sites, in the structure's order.", "The formation energy is relative to bcc Rb, bcc Ba, Mn's fitted energy and F₂'s fitted energy.", "Our list of phases has no other structure of this formula, so none was compared.", "In our tests on five chlorides and bromides, the gap in r²SCAN with a U was up to 1.5 eV too narrow. We have tested no fluoride, whose gap may be several eV too narrow.", "r²SCAN+U can choose the wrong magnetic order, or give one to a crystal that really has none."], "structure": {"cell": {"a": 8.891}, "sites": [["Rb", "8c", 0.25, 0.25, 0.25], ["Ba", "2a", 0, 0, 0], ["Mn", "6b", 0, 0.5, 0.5], ["F", "12d", 0.25, 0, 0.5], ["F", "12e", 0.2748, 0, 0]], "relaxed_in": "r²SCAN+U (U = 1.7 eV on Mn)", "before_relaxation": {"source": "a guess, made by putting other elements into a known structure and scaling its cell", "space_group": "Im-3m", "cell": {"a": 8.998}, "sites": [["Rb", "8c", 0.25, 0.25, 0.25], ["Ba", "2a", 0, 0, 0], ["Mn", "6b", 0, 0.5, 0.5], ["F", "12d", 0.25, 0, 0.5], ["F", "12e", 0.2572, 0, 0]]}}, "values": {"formation_energy_eV_per_atom": -3.127, "energy_above_hull_meV_per_atom": 77, "band_gap_eV": 3.68, "density_g_per_cm3": 4.12, "volume_Å3_per_atom": 17.57, "magnetic_order": "antiferromagnetic", "kind_of_order_is_decided_in_this_method": true, "net_moment_μB_per_formula_unit": 0.0, "dimensions_of_bonding": 3, "is_polar": false, "nearest_neighbours_Å": {"Mn–F": 2.0, "Ba–F": 2.44, "Rb–F": 3.14}, "neighbours": {"Rb": "12 F (6 at 3.14 and 6 at 3.15 Å) [RbF₁₂ cuboctahedron]", "Ba": "6 F at 2.44 Å [BaF₆ octahedron]", "Mn": "6 F (2 at 2.00 and 4 at 2.22 Å) [MnF₆ octahedron, uneven bonds]", "F1": "2 Mn at 2.22 Å (180° apart) and 4 Rb at 3.14 Å", "F2": "1 Mn at 2.00 Å, 1 Ba at 2.44 Å and 4 Rb at 3.15 Å"}, "shortest_distances_of_other_pairs_Å": {"Rb–Ba": 3.85, "Rb–Mn": 3.85}, "lowest_mixture_of_other_formulas": [{"formula": "Rb4Mn3F10", "space_group": "I4/mmm", "share_of_atoms": 0.85, "formation_energy_eV_per_atom": -3.028, "structure_is_from": "Alexandria"}, {"formula": "BaF2", "space_group": "Fm-3m", "share_of_atoms": 0.15, "formation_energy_eV_per_atom": -4.197, "structure_is_from": "the Materials Project"}], "energy_above_that_mixture_meV_per_atom": 77}, "notes_on_the_results": {"notes": ["DFT reaches this structure both by itself and after a learned potential has taken the relaxation's first steps. No distortion of lower symmetry was looked for, except any that an order of spins or orbitals brings, so the crystal may be unstable against one.", "Through its 6 F, Ba shares corners with 6 Mn. Through its 6 F, Mn shares corners with 2 Ba and 4 Mn (Mn–F–Mn 180°). That count leaves out Rb.", "Occupations of the d shells' natural orbitals, out of 1 for each spin, with U = 1.7 eV on Mn: Mn, majority 1.00 × 3, 0.99 × 2 and minority 0.08, 0.06, 0.03 × 2, 0.02.", "Whether the band gap is direct is left open, since the calculated cell, of 40 atoms, is nearly 8 copies of a smaller one, whose bands it folds together."]}, "run_times": {"relaxation_and_ground_state": ["The learned potential PET-OMat, first guess at the structure, which DFT may not use (20 atoms): 7 s on 4 vCPUs (AMD EPYC).", "r²SCAN+U single point, 9 runs (spin-polarised): from 15 s (20 atoms, 3×3×3 k-mesh, light settings) to 47 s (40 atoms, 16 k-points, light settings) on 4 vCPUs (Intel Xeon), summing to 4.0 min.", "r²SCAN+U single point (40 atoms, 54 k-points, spin-polarised): 13 s on 16 vCPUs (Intel Xeon).", "r²SCAN+U relaxation, 2 runs (20 atoms, 3×3×3 k-mesh, spin-polarised, 5 steps): 5 to 9 s each on 16 vCPUs.", "r²SCAN+U single point with band energies, 2 runs (40 atoms, 54 k-points, spin-polarised): 53 s (bands at 16 k-points) and 78 s (bands at 26 k-points) on 16 vCPUs (Intel Xeon).", "Together these used 59 vCPU-minutes."]}}